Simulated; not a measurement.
{"formula": "RbCu2I3", "space_group": "Pnma", "property": "refractive index and optical absorption", "method": {"name": "r²SCAN+rVV10 by independent particles, moved to HSE06's gap, without excitons, local fields, phonons or spin–orbit coupling", "program": "dft", "known_error": "In our tests on 54 crystals with direct gaps over 1.2 eV, it missed the refractive index measured below the gap by 3% on average, while Abbe numbers were about a quarter too high, and absorption near the edge was often only half the measured."}, "notes": ["If p, d or f levels of I form a band edge, spin–orbit coupling mixes them, which can brighten a weak or forbidden transition, though not one that parity forbids, and can shrink the spread between polarisations.", "The onsets share the error of HSE06's gap. In our tests on 80 compounds of Cu or Ag, HSE06 missed the measured gap by 0.35 eV on average, and was usually too narrow.", "The remaining notes are on the crystal's structure and ground state.", "r²SCAN binds monovalent Cu in halides too weakly against divalent Cu and the metal, by 0.3 to 0.5 eV for each Cu atom in our tests against measurement. So it makes the real CuCl, CuBr and CuI unstable, and halides with less Cu too stable.", "r²SCAN+rVV10 puts Cu's and Ag's filled d levels too high, so such a compound's gap is typically 1 to 2 eV too narrow, and can close.", "With spin–orbit coupling a gap in r²SCAN+rVV10 is usually too narrow, so it needn't be nearer the real one than the gap without."], "caution": "Some of these results are doubtful; see the notes after them.", "values": {"refractive_index_at_long_wavelengths": 2.05, "electronic_permittivity": 4.22, "refractive_index_at_589_nm": 2.13, "refractive_index_at_589_nm_by_polarisation": {"along a": 2.13, "along b": 2.08, "along c": 2.18}, "birefringence_at_long_wavelengths": 0.076, "birefringence_at_589_nm": 0.094, "abbe_number": 19, "onset_of_direct_absorption_at_1_per_μm_eV": 3.84, "onset_above_band_gap_eV": 0.23, "onset_of_direct_absorption_at_10_per_μm_eV": 4.36, "direct_absorption_at_589_nm_per_μm": 0, "efficiency_of_an_ideal_solar_cell_0.5_μm_thick_by_direct_absorption_percent": 0.4}, "structure": {"cell": {"a": 13.689, "b": 5.185, "c": 11.109}, "sites": [["Rb", "4c", 0.1797, 0.25, 0.0245], ["Cu", "8d", 0.0207, 0.001, 0.3397], ["I", "4c", 0.1095, 0.25, 0.5239], ["I", "4c", 0.3314, 0.25, 0.7503], ["I", "4c", 0.4266, 0.25, 0.3278]], "relaxed_in": "r²SCAN+rVV10", "starting_structure": "a calculated one from the Materials Project"}, "ground_state": {"method": "r²SCAN+rVV10", "program": "dft", "energy_above_hull_meV_per_atom": 5, "magnetic_order": "none"}, "notes_on_the_results": {"notes": ["Every transition is moved up by 0.95 eV, which makes the least direct gap 3.62 eV, as in HSE06. That is also its band gap.", "The transition across r²SCAN+rVV10's least direct gap, at Γ, is weak: its Kane energy 2|p|²/m is 0.92 eV, as a mean over polarisations (0.00 along a, 2.8 along b and 0.00 along c). That is summed over the 2 transitions within about 0.03 eV of the lowest. The first transition at that point whose mean Kane energy is 1 eV or more lies 0.24 eV higher.", "Some polarisation reaches 1 per μm at 3.65 eV, and at 3.87 eV all of them do, a spread of 0.22 eV. By axis, it is first reached at 3.87 eV along a, 3.65 eV along b and 3.87 eV along c.", "Up to 11 eV, the mean ε₂, smoothed by 0.1 eV, has peaks of 4.4 at 4.7 eV and 8.2 at 7.9 eV.", "Spin–orbit coupling, which is left out, narrows the least direct gap by 0.22 eV, and may move the onsets by as much.", "The remaining notes are on the crystal's structure and ground state.", "The crystal's relaxation moved far from the starting structure.", "The ground state's band edges weren't searched for again with spin–orbit coupling, so its gap with that may be too wide."]}, "run_times": {"this_property": ["HSE06 single point with band energies (24 atoms, 12 k-points, bands at 4 k-points): 73 s on 32 vCPUs (AMD EPYC).", "r²SCAN+rVV10 single point with independent-particle optics (24 atoms, 24 k-points, 12-point k-mesh for the optics, 332 bands, k·p interpolation between the k-points): 9.0 min on 4 vCPUs (Intel Xeon).", "r²SCAN+rVV10 single point with independent-particle optics (24 atoms, 24 k-points, 1 k-point for the optics, 55 empty bands): 30 s on 16 vCPUs (AMD EPYC).", "Together these used 83 vCPU-minutes."]}}